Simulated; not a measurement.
{"title": "Si₃H₈(g) → Si₂H₅* + SiH₃*, at two top atoms that face each other across a trough (bare Si and bare Si) on otherwise H-covered Si(110)", "sort": "dissociative adsorption", "process": "epitaxy on Si from the vapour, or its doping, pretreatment or contamination", "equation": "Si₃H₈(g) → Si₂H₅* + SiH₃*", "surface": "H-covered Si(110): unreconstructed. Each dangling bond bears H, except at the reacting site. The site is two top atoms that face each other across a trough (Si and Si), which are bare. What it costs to uncover a site isn't counted. In the equation, * marks a group on the surface.", "molecules": ["trisilane"], "series": [{"series": "dissociative adsorption, as the site changes (reaction: Si₃H₈(g) → Si₂H₅* + SiH₃*; crystal: Si; face: (110); cover of the other sites: H)", "what_changes": "the site", "here": "at two top atoms that face each other across a trough (bare Si and bare Si)"}, {"series": "dissociative adsorption, as the reaction changes (crystal: Si; face: (110); cover of the other sites: H; at two top atoms that face each other across a trough (bare Si and bare Si))", "what_changes": "the reaction", "here": "Si₃H₈(g) → Si₂H₅* + SiH₃*"}], "method": {"slab": "The slab has 5 atomic layers, and was built at the bulk's r²SCAN+rVV10 lattice constants. Its lowest layer is held, as is the underside's ending of H. The top's reconstruction and cover were chosen, and weren't tested against others. For this record DFT relaxed all but the 24 held atoms of the slab's 82 (Si₆₀H₂₂), in a periodic cell of 11.53 by 10.87 Å at 90° (1.25 nm²) that is 27.5 Å high.", "dft": "Plane-wave PAW DFT in our DFT code, with a cutoff of 510 eV (around which the plane waves fade out), a 2×2 mesh of k-points shifted from Γ by 0.5 and 0.5 of a step, Gaussian smearing of 0.02 eV and a dipole correction. Each gas is one molecule in a box, at the same cutoff. Structures were converged on r²SCAN+rVV10's own forces, to 0.03 eV/Å unless a doubt says otherwise, by our optimiser, in which a learned potential only chooses the next point. Each energy is then a single point with a search for lower electronic states, magnetic ones included. The values in HSE06-D3(BJ), rev-vdW-DF2 and RPBE are such single points on r²SCAN+rVV10's structures, and not those methods' own minima or saddles. RPBE has no dispersion term, so can put a state that dispersion binds, as it does a large adsorbed molecule, far too high.", "search": "Paths were searched with the potential PET-MAD (PET-MAD-S 1.6, learned from r²SCAN without spin), with D3(BJ) added. From 2 choices of reacting atoms it relaxed 112 poses with the bonds half made, tried to climb from 22 of them to saddles, and drove the bonds from 10 other starts, and found 3 paths, repeats included. One of the lowest paths was then tried in DFT. Each saddle has a negative curvature in DFT, and was followed down on both sides. A lower path, or another reaction altogether, may exist. Any barrier between the gas and the path's start wasn't searched for in DFT.", "zero_point_terms": "They are harmonic, from the vibrations of 16 atoms at and around the reacting bonds, with all the others held. Each is for r²SCAN+rVV10's own states, and needn't suit a method whose value is between others. None is given for a value whose free molecule isn't wholly among those atoms."}, "known_errors": ["This sort of step missed our check against measurements. Against 3 measured activation energies of hydrides' and HCl's sticking on Si(001) and Ge(001), with zero-point terms added and the lowest of our mechanisms for each, r²SCAN+rVV10 was off by 0.33 eV on average (98% of their mean size), and too low in each. On the same structures the error was 0.26 eV (77%) in HSE06-D3(BJ), 0.21 eV (62%) in rev-vdW-DF2, 0.19 eV (57%) in RPBE. An apparent activation energy of sticking is only a rough measure of the saddle's energy from the gas.", "In 94 random steps of this kind, a second search with two to four times the tries found a path more than 0.1 eV lower, or one with no barrier, in 6, where barriers averaged 1.0 eV. Six slower ones hadn't ended, and neither search can find a mechanism that wasn't among its routes.", "On our structures, mostly of non-metals, VASP's single points repeated 133 of r²SCAN+rVV10's barriers to 0.008 eV on average (1% of their mean size), and 159 reaction energies to 0.012 eV (1%). A finer k-mesh moved such values by under 0.01 eV on average (under 1%), and by 0.17 eV at most.", "Energies are electronic ones, extrapolated to no smearing, with no zero-point, thermal or entropy terms and no spin–orbit coupling. They hold for this slab and coverage, and the slab's size wasn't varied for this case."], "reacting_bonds": {"site_and_mechanism": "Si₂H₅ goes to a surface Si atom and SiH₃ to the other", "bonds_to_form": ["Si83–Si5", "Si84–Si8"], "bonds_to_break": ["Si83–Si84"]}, "outcome": "One saddle was found on the path.", "values": [{"quantity": "barrier", "definition": "The energy of the saddle less that of the adsorbed complex. The path itself starts 0.05 eV above the latter, and no barrier between those two was calculated.", "eV": {"r²SCAN+rVV10": 0.43, "HSE06-D3(BJ)": 0.51, "rev-vdW-DF2": 0.47, "RPBE": 0.45}, "agreement": "The slab's 3 methods with dispersion span 0.08 eV, or 19% of r²SCAN+rVV10's value.", "zero_point_term_to_add_eV": {"r²SCAN+rVV10": -0.03}}, {"quantity": "saddle's energy from the gas", "definition": "The energy of the saddle less that of the reactants apart. It's negative where the saddle lies below the gas's level.", "eV": {"r²SCAN+rVV10": 0.08, "HSE06-D3(BJ)": -0.11, "rev-vdW-DF2": -0.09, "RPBE": 0.83}, "agreement": "The slab's 3 methods with dispersion disagree on the sign, and span 0.19 eV. RPBE, without dispersion, has the same sign as r²SCAN+rVV10."}, {"quantity": "reverse barrier", "definition": "The energy of the saddle less that of the path's end.", "eV": {"r²SCAN+rVV10": 2.59, "HSE06-D3(BJ)": 2.71, "rev-vdW-DF2": 2.42, "RPBE": 2.31}, "agreement": "The slab's 3 methods with dispersion span 0.29 eV, or 11% of r²SCAN+rVV10's value.", "zero_point_term_to_add_eV": {"r²SCAN+rVV10": -0.08}}, {"quantity": "largest rise", "definition": "Each method's own largest rise from one state to a later one, between the reactants and the products, among the states that it calculated. In r²SCAN+rVV10 it's from the adsorbed complex to the saddle.", "eV": {"r²SCAN+rVV10": 0.43, "HSE06-D3(BJ)": 0.51, "rev-vdW-DF2": 0.47, "RPBE": 0.83}, "agreement": "The slab's 3 methods with dispersion span 0.08 eV, or 19% of r²SCAN+rVV10's value.", "zero_point_term_to_add_eV": {"r²SCAN+rVV10": -0.03}}, {"quantity": "adsorption energy", "definition": "The energy of the adsorbed complex less that of the reactants apart. It's negative where the gas binds, before it reacts. Only places near the reacting sites were searched.", "eV": {"r²SCAN+rVV10": -0.35, "HSE06-D3(BJ)": -0.62, "rev-vdW-DF2": -0.55, "RPBE": 0.38}, "agreement": "The slab's 3 methods with dispersion agree on the sign, and span 0.27 eV, or 77% of r²SCAN+rVV10's value. RPBE, without dispersion, has the opposite sign to r²SCAN+rVV10."}, {"quantity": "reaction energy", "definition": "The energy of the path's end less that of the reactants apart. It's negative where the step releases energy. The product is the minimum in which this path ends, and may not be the lowest.", "eV": {"r²SCAN+rVV10": -2.51, "HSE06-D3(BJ)": -2.82, "rev-vdW-DF2": -2.51, "RPBE": -1.48}, "agreement": "The slab's 3 methods with dispersion agree on the sign, and span 0.31 eV, or 12% of r²SCAN+rVV10's value. RPBE, without dispersion, has the same sign as r²SCAN+rVV10."}], "rate_constants": {"about": "log₁₀ of rates in s⁻¹ over one saddle at one site, by harmonic transition-state theory. Each takes its method's energies, and r²SCAN+rVV10's quantum vibrations of the atoms that the zero-point terms cover, with those under 50 cm⁻¹ raised to that. The spread is that of the methods with dispersion. It isn't the whole error, since tunnelling, other paths, anharmonic motion and the other atoms' entropy are left out. None is given where a barrier is too low for the theory, or from a molecule that the method binds by under 3kT. They haven't been checked against measurements, and aren't rates of growth or etching.", "tables": [{"of": "From the adsorbed complex over the saddle. The molecule can desorb instead, so this doesn't rank gases by how readily they react.", "rates": [{"celsius": 400, "log10_per_second": {"r²SCAN+rVV10": 9.8, "HSE06-D3(BJ)": 9.2, "rev-vdW-DF2": 9.5, "RPBE": null}, "spread_in_decades": 0.6}, {"celsius": 600, "log10_per_second": {"r²SCAN+rVV10": 10.5, "HSE06-D3(BJ)": 10.1, "rev-vdW-DF2": 10.3, "RPBE": null}, "spread_in_decades": 0.4}, {"celsius": 800, "log10_per_second": {"r²SCAN+rVV10": 11.0, "HSE06-D3(BJ)": 10.6, "rev-vdW-DF2": 10.8, "RPBE": null}, "spread_in_decades": 0.4}, {"celsius": 1000, "log10_per_second": {"r²SCAN+rVV10": 11.3, "HSE06-D3(BJ)": 11.0, "rev-vdW-DF2": 11.2, "RPBE": null}, "spread_in_decades": 0.3}]}, {"of": "Backwards from the path's end over the saddle.", "rates": [{"celsius": 400, "log10_per_second": {"r²SCAN+rVV10": -5.3, "HSE06-D3(BJ)": -6.2, "rev-vdW-DF2": -4.0, "RPBE": -3.2}, "spread_in_decades": 2.2}, {"celsius": 600, "log10_per_second": {"r²SCAN+rVV10": -0.9, "HSE06-D3(BJ)": -1.6, "rev-vdW-DF2": 0.1, "RPBE": 0.7}, "spread_in_decades": 1.7}, {"celsius": 800, "log10_per_second": {"r²SCAN+rVV10": 1.9, "HSE06-D3(BJ)": 1.3, "rev-vdW-DF2": 2.7, "RPBE": 3.2}, "spread_in_decades": 1.4}, {"celsius": 1000, "log10_per_second": {"r²SCAN+rVV10": 3.8, "HSE06-D3(BJ)": 3.3, "rev-vdW-DF2": 4.4, "RPBE": 4.9}, "spread_in_decades": 1.1}]}]}, "states": {"about": "All of these are r²SCAN+rVV10's, unless a key names another method. An atom's number is its place in the cell, and a bonded neighbour is any atom within about 1.3 times the sum of the covalent radii, which at a saddle can be a mere contact. Energies count from the surface before the step, with any arriving gas far away. An imaginary wavenumber is from DFT's curvature along a direction that the optimiser's model gave, so its size is a lower limit. Stiff vibrations are the harmonic ones above 1300 cm⁻¹, of the atoms around the reacting bonds alone. Bader's charges are left out where their basins were doubtful, and on a slab with covalent bonds between like atoms, where their signs can mislead. Löwdin's are on another scale, and are too positive by the electrons that their orbitals miss, as their mean shows. Atoms' moments are Hirshfeld's. A slab's gap and edges are those of the whole thin slab at its k-points, surface states and underside included, so they aren't the material's own. Those points omit Γ, so they can overstate even the slab's gap, and serve only to compare states. Where a molecule has no bound empty level, its LUMO is a state of its box. The dipole is the whole cell's, and is positive where its positive end is on top.", "in_order": [{"state": "the surface before the step", "is": "a minimum", "bonded_neighbours_Å": {"Si5": "Si2 2.33, Si17 2.33, Si3 2.33", "Si8": "Si11 2.33, Si20 2.33, Si10 2.33"}, "loewdin_charges_e": {"Si5": 0.02, "Si8": 0.02, "mean of all atoms": 0.04}, "moments_muB": {"cell": 0.0, "Si8": -0.57, "Si5": 0.57}, "gap_eV": {"r²SCAN+rVV10": 1.21, "HSE06-D3(BJ)": 1.55}, "band_edges_from_the_vacuum_eV": {"r²SCAN+rVV10": {"highest_filled": -5.09, "lowest_empty": -3.88}, "HSE06-D3(BJ)": {"highest_filled": -5.27, "lowest_empty": -3.73}}, "dipole_e_Å": -0.02}, {"state": "the arriving gas", "is": "a molecule of Si₃H₈", "lengths_Å": {"Si83–Si84": 2.34}, "stiff_vibrations_per_cm": [2192, 2199, 2211, 2219, 2220], "bonded_neighbours_Å": {"Si83": "H93 1.49, H92 1.49, Si84 2.34, Si88 2.34", "Si84": "H85 1.48, H87 1.49, H86 1.49, Si83 2.34"}, "loewdin_charges_e": {"Si83": 0.24, "Si84": 0.4, "mean of all atoms": 0.05}, "homo_lumo_gap_eV": {"r²SCAN+rVV10": 6.35, "HSE06-D3(BJ)": 6.88}}, {"state": "the adsorbed complex", "is": "a minimum off the path, the lowest that was found with the gas whole, which may lie at another site", "energy_eV": -0.35, "lengths_Å": {"Si83–Si84": 2.34, "H92–Si8": 1.73, "Si83–Si8": 2.99}, "stiff_vibrations_per_cm": [1733, 2140, 2213, 2246, 2266], "bonded_neighbours_Å": {"Si8": "H92 1.73, Si11 2.34, Si10 2.34, Si20 2.34", "Si83": "H93 1.49, H92 1.58, Si84 2.34, Si88 2.34", "Si84": "H87 1.48, H85 1.48, H86 1.50, Si83 2.34", "H92": "Si83 1.58, Si8 1.73"}, "loewdin_charges_e": {"Si8": 0.24, "Si83": 0.33, "Si84": 0.43, "H92": -0.06, "mean of all atoms": 0.04}, "gap_eV": {"r²SCAN+rVV10": 0.99, "HSE06-D3(BJ)": 1.42}, "dipole_e_Å": 0.31, "other_bonds_since_the_reactants": "Si8–H92 formed"}, {"state": "the path's start", "is": "a minimum", "energy_eV": -0.3, "lengths_Å": {"Si83–Si5": 3.75, "Si84–Si8": 4.19, "Si83–Si84": 2.34}}, {"state": "the saddle", "is": "a saddle", "energy_eV": 0.08, "lengths_Å": {"Si83–Si5": 2.65, "Si84–Si8": 3.13, "Si83–Si84": 2.4}, "angles_deg": {"Si84–Si83–Si5": 86, "Si83–Si84–Si8": 135}, "imaginary_wavenumber_per_cm": 107, "stiff_vibrations_per_cm": [2134, 2170, 2189, 2229, 2262], "bonded_neighbours_Å": {"Si5": "Si3 2.34, Si2 2.35, Si17 2.37, Si83 2.65", "Si8": "Si10 2.33, Si11 2.33, Si20 2.33", "Si83": "H93 1.49, H92 1.49, Si84 2.40, Si88 2.42, Si5 2.65", "Si84": "H85 1.47, H87 1.48, H86 1.49, Si83 2.40"}, "loewdin_charges_e": {"Si5": -0.02, "Si8": 0.04, "Si83": 0.21, "Si84": 0.39, "mean of all atoms": 0.04}, "moments_muB": {"cell": 0.0, "Si8": -0.33, "Si5": 0.2, "Si88": 0.12}, "gap_eV": {"r²SCAN+rVV10": 0.78, "HSE06-D3(BJ)": 1.08}, "dipole_e_Å": 0.0}, {"state": "the path's end", "is": "a minimum", "energy_eV": -2.51, "lengths_Å": {"Si83–Si5": 2.36, "Si84–Si8": 2.36, "Si83–Si84": 3.74}, "stiff_vibrations_per_cm": [2181, 2197, 2204, 2220, 2239], "bonded_neighbours_Å": {"Si5": "Si3 2.34, Si2 2.35, Si83 2.36, Si17 2.36", "Si8": "Si10 2.34, Si11 2.35, Si84 2.36, Si20 2.37", "Si83": "H93 1.48, H92 1.49, Si88 2.34, Si5 2.36", "Si84": "H85 1.48, H87 1.49, H86 1.49, Si8 2.36"}, "loewdin_charges_e": {"Si5": -0.01, "Si8": -0.02, "Si83": 0.26, "Si84": 0.41, "mean of all atoms": 0.04}, "gap_eV": {"r²SCAN+rVV10": 2.03, "HSE06-D3(BJ)": 2.47}, "dipole_e_Å": -0.02}]}, "structures": {"about": "Positions in Å of the reacting groups and the atoms that hold them, with the vacuum along +z. The slab is periodic in its plane, so two bonded atoms may be printed a cell apart. The minima and saddles are r²SCAN+rVV10's.", "the path's start": "Si2 3.84 1.38 14.90; Si3 7.69 1.38 14.89; Si5 5.76 2.70 14.83; Si8 3.85 6.83 14.81; Si10 1.92 8.14 14.89; Si11 5.77 8.13 14.90; Si17 5.77 4.08 12.96; Si20 3.84 5.43 12.96; Si83 6.49 3.12 18.48; Si84 4.91 4.84 18.34; H85 3.88 4.56 17.30; H86 4.22 4.99 19.65; H87 5.58 6.12 18.02; Si88 7.45 3.11 20.62; H89 8.51 2.08 20.73; H90 8.06 4.44 20.90; H91 6.41 2.84 21.65; H92 5.85 1.80 18.22; H93 7.58 3.32 17.48", "the saddle": "Si2 3.84 1.37 14.89; Si3 7.68 1.35 14.86; Si5 5.78 2.70 14.97; Si8 3.85 6.89 14.80; Si10 1.91 8.17 14.88; Si11 5.79 8.18 14.86; Si17 5.77 4.07 13.04; Si20 3.85 5.43 12.99; Si83 5.99 3.16 17.58; Si84 4.50 5.01 17.21; H85 3.57 4.64 16.14; H86 3.74 5.52 18.39; H87 5.55 5.99 16.85; Si88 5.83 3.64 19.94; H89 6.81 2.82 20.68; H90 6.12 5.08 20.18; H91 4.46 3.35 20.44; H92 5.63 1.71 17.66; H93 7.46 3.39 17.44", "the path's end": "Si2 3.85 1.35 14.87; Si3 7.70 1.32 14.84; Si5 5.79 2.68 14.92; Si8 3.81 6.84 14.94; Si10 1.91 8.20 14.82; Si11 5.76 8.15 14.89; Si17 5.77 4.08 13.03; Si20 3.83 5.43 13.04; Si83 6.12 3.54 17.09; Si84 3.40 6.11 17.16; H85 3.44 4.66 17.41; H86 2.04 6.59 17.51; H87 4.38 6.79 18.05; Si88 4.82 2.33 18.61; H89 5.37 0.95 18.72; H90 4.86 2.97 19.95; H91 3.41 2.23 18.17; H92 7.55 3.32 17.43; H93 5.89 5.00 17.21"}, "run_times": ["relaxations with the learned potential PET-MAD and D3(BJ) (82 atoms): 25 s on 8 vCPUs (AMD EPYC).", "r²SCAN+rVV10 relaxation in our DFT code, with the learned potential PET-MAD choosing the steps, 8 runs (82 to 93 atoms): 34 to 182 s each on 16 vCPUs (AMD EPYC).", "r²SCAN+rVV10 single point in our DFT code, with a search for lower electronic states, 11 runs (82 to 93 atoms): 100 to 252 s each on 16 vCPUs (AMD EPYC).", "search for the step's paths with the learned potential PET-MAD and D3(BJ) (93 atoms): 3,676 s on 16 vCPUs (AMD EPYC).", "r²SCAN+rVV10 relaxation of a molecule in our DFT code, with the learned potential PET-MAD choosing the steps (11 atoms): 22 s on 8 vCPUs (AMD EPYC).", "r²SCAN+rVV10 single point of a molecule in our DFT code, with a search for lower electronic states (11 atoms): 31 s on 8 vCPUs (AMD EPYC).", "r²SCAN+rVV10 search for saddles and their ends in our DFT code, with the learned potential PET-MAD choosing the steps (93 atoms): 1,380 s on 16 vCPUs (Intel Xeon).", "rev-vdW-DF2 single point of a molecule in our DFT code, with a search for lower electronic states (11 atoms): 13 s on 8 vCPUs (AMD EPYC).", "RPBE single point of a molecule in our DFT code, with a search for lower electronic states (11 atoms): 8 s on 8 vCPUs (AMD EPYC).", "HSE06-D3(BJ) single point of a molecule in our DFT code, with a search for lower electronic states (11 atoms): 28 s on 8 vCPUs (AMD EPYC).", "rev-vdW-DF2 single point in our DFT code, with a search for lower electronic states (82 atoms): 79 s on 16 vCPUs (AMD EPYC).", "RPBE single point in our DFT code, with a search for lower electronic states (82 atoms): 82 s on 16 vCPUs (AMD EPYC).", "HSE06-D3(BJ) single point in our DFT code, with a search for lower electronic states (82 atoms): 15 s on one H200.", "rev-vdW-DF2 single points on 3 structures in our DFT code, with a search for lower electronic states (93 atoms): 279 s on 16 vCPUs (AMD EPYC).", "RPBE single points on 3 structures in our DFT code, with a search for lower electronic states (93 atoms): 202 s on 16 vCPUs (AMD EPYC).", "HSE06-D3(BJ) single points on 3 structures in our DFT code, with a search for lower electronic states (93 atoms): 46 s on one H200.", "r²SCAN+rVV10 force constants by finite differences in our DFT code, 4 runs (82 to 93 atoms): 800 to 3,355 s each on 16 vCPUs (AMD EPYC, Intel Xeon).", "r²SCAN+rVV10 force constants by finite differences in our DFT code (11 atoms): 376 s on 8 vCPUs (AMD EPYC)."]}